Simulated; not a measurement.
{"material": "amorphous SiO₂/largely crystalline HfO₂ with an oxide layer of 50% Al and 50% La", "family": "dipole layers between amorphous silica and largely crystalline hafnia", "design": {"dopant": "Al", "codopant": "La", "share": 50}, "added_cations_1e14_per_cm2": {"Al": 3.63, "La": 3.63}, "method": "Learned potentials made this structure. NEP89 quenched the two films, and PET-MAD relaxed them, and then, with every mass set to 25 u, melted the middle of the stack at 5000 K, held it at 3200 K for 4.5 ps, cooled it to 1400 K in 9 ps and then to 100 K, and relaxed it. r²SCAN at 500 eV (PAW, Γ point, dipole correction) then relaxed it for up to 12 steps, towards 0.12 eV/Å. Atoms tagged 0 stayed where the potentials put them, and those tagged 2 moved as one body. The undoped stacks' and crystalline oxides' values were calculated beforehand in the DFT code, with the same PAW files. A threshold shift is the vacuum step of a blank, which is the same stack with a layer of HfO₂, less this stack's.", "check_against_measurements": "This method missed its check: for six elements, differences between mean shifts were 0.32 V off, where 0.25 was allowed and predicting no change gives 0.44. That supports a large change's direction, and not its size. The other quantities are unchecked. Measured with Al alone, in other stacks: +40 mV for each 10¹⁴/cm² (Suarez-Segovia et al., IEEE Electron Device Letters), and +0.12 V for 0.56 nm of its oxide (Zheng et al., IEEE Transactions on Electron Devices, 2022).", "limits": "There is no silicon channel, gate metal or fixed charge, and the layer was put at the interface by hand. The potentials have no explicit long-range electrostatics. PET-MAD's energies favour large dipoles more than r²SCAN's do, so it probably exaggerates differences between layers. The slab's free faces can set its gap. The melt's height is fixed by an assumed volume for each oxide, which the added thickness mostly repeats.", "note": "This is one small glass. Its step scatters from glass to glass by 0.6 to 1.2 V, depending on the layer, so only the mean of many is a prediction. A state's shares are as the DFT code divides it among the atoms, and another division would give other shares.", "zero_of_the_shifts": "The blank only adds HfO₂ to HfO₂, which should shift nothing, yet its vacuum step lies 0.26 ± 0.05 V from that of the stack with no layer, for an unknown cause. So the zero of these shifts is unsure by about that much, and those from the blank were mostly more negative than the measured ones.", "threshold_shift_of_all_cells_V": {"mean": -0.405, "standard_error": 0.08, "cells": 128, "mean_from_the_stack_with_no_layer": -0.14}, "r2SCAN": {"vacuum_step_hafnia_less_silica_eV": -0.185, "slab_gap_eV": 3.949, "highest_filled_state_shares": {"Si": 0.0, "O": 0.96, "Hf": 0.04, "La": 0.0, "Al": 0.0}, "lowest_empty_state_shares": {"Si": 0.04, "O": 0.48, "Hf": 0.34, "La": 0.13, "Al": 0.02}, "threshold_shift_V": -1.667, "largest_force_left_eV_per_angstrom": 0.077, "dopants": {"Al": {"effective_coordination_number": 3.93, "oxygen_bond_angstrom": 1.75, "share_of_its_oxygens_on_Si": 0.29, "share_of_its_oxygens_on_Hf": 0.57}, "La": {"effective_coordination_number": 5.19, "oxygen_bond_angstrom": 2.42, "share_of_its_oxygens_on_Si": 0.17, "share_of_its_oxygens_on_Hf": 0.83}}, "Si_O_Si_bridges": 44, "oxygens_on_one_Si": 8, "O_O_bonds": 0}, "structure_from_the_learned_potentials": {"cell_angstrom": [10.5, 10.5, 29.0], "elements": "Si Si Si O O O O O Si O O O O O O O O O Si O Si O O O Si O O O O O Si O Si O O Si Si O Si Si Si O O O Si O O O Si O O Si O Si Si O O O O O O O O Si O O O Si Si O Si Si Hf O O Hf Hf O Hf O O O O O O Hf O Hf O Hf Hf O O Hf Hf O O O O Hf O O Hf O O O O Hf Hf Hf O Hf O O O O O Hf O O O O O Hf O Hf Hf O Hf O O O Hf O Hf O O O O O Hf O O O La O O O O La O Al O Al O O O La La O O Al Al O", "tags": "10100011001001011011010010101011010110001111011001101101000110010101100012212221222112122222121212221112112111221111212111212122111122222121112111111111111111111111", "positions_angstrom": [[6.077, 8.16, 11.36], [5.356, 6.507, 5.898], [5.49, 1.698, 9.19], [4.18, 5.397, 5.738], [1.628, 4.806, 5.666], [1.114, 8.47, 7.832], [4.854, 2.774, 10.156], [5.684, 3.964, 12.29], [8.049, 5.33, 6.11], [6.78, 2.412, 8.563], [1.246, 1.54, 12.602], [6.089, 2.103, 6.046], [2.906, 4.525, 7.962], [3.774, 0.893, 12.051], [0.042, 10.028, 6.034], [8.044, 3.237, 11.314], [5.748, 6.962, 12.359], [6.75, 5.894, 5.305], [3.029, 5.551, 9.248], [5.713, 0.41, 10.126], [1.043, 8.726, 6.24], [5.568, 7.986, 9.819], [2.514, 9.02, 5.681], [9.442, 9.755, 8.366], [0.638, 1.118, 9.559], [4.476, 9.098, 7.585], [3.999, 6.379, 14.484], [7.927, 3.803, 6.619], [8.429, 0.371, 16.712], [8.487, 1.21, 6.816], [9.438, 3.663, 10.63], [2.093, 1.592, 10.098], [0.017, 8.71, 8.99], [10.41, 4.433, 11.762], [3.513, 2.834, 6.025], [2.53, 1.835, 11.647], [8.464, 8.812, 12.973], [0.571, 7.324, 5.58], [4.574, 1.642, 6.398], [4.758, 7.742, 8.418], [6.953, 2.93, 12.462], [0.778, 7.036, 15.012], [9.25, 10.197, 12.785], [6.354, 1.42, 12.443], [0.358, 5.767, 6.019], [10.104, 2.24, 10.212], [0.622, 9.97, 9.991], [5.62, 6.753, 7.481], [9.351, 6.058, 8.545], [1.795, 5.418, 10.33], [9.085, 4.788, 9.521], [4.083, 9.208, 6.004], [4.282, 5.236, 10.27], [1.301, 5.406, 11.917], [9.804, 0.37, 7.238], [9.775, 7.358, 9.451], [4.896, 7.964, 5.279], [0.142, 5.61, 7.64], [4.504, 1.344, 8.002], [5.331, 9.406, 12.134], [1.728, 4.883, 13.42], [0.369, 1.413, 7.942], [4.37, 0.25, 5.58], [4.492, 3.925, 11.191], [9.456, 5.36, 5.284], [1.228, 9.255, 13.735], [3.315, 7.041, 8.585], [0.639, 7.759, 13.537], [5.29, 0.445, 11.703], [8.207, 6.273, 7.431], [3.06, 4.377, 6.338], [7.349, 2.369, 7.027], [6.795, 9.654, 16.505], [9.84, 5.264, 23.664], [6.344, 8.071, 23.72], [8.375, 7.905, 19.108], [1.094, 9.222, 23.289], [9.842, 0.014, 23.666], [8.091, 3.972, 23.294], [5.459, 0.43, 17.2], [1.092, 7.752, 21.898], [1.091, 5.228, 21.706], [2.841, 5.265, 23.66], [9.152, 8.179, 17.04], [7.663, 8.514, 11.567], [2.842, 1.389, 22.19], [0.005, 2.305, 17.245], [8.094, 9.221, 23.293], [6.339, 2.822, 23.721], [6.341, 1.385, 22.195], [1.092, 3.972, 23.288], [8.09, 2.501, 21.907], [0.784, 10.13, 17.326], [2.843, 6.638, 22.19], [7.404, 4.934, 19.623], [4.601, 10.478, 21.708], [8.9, 4.594, 15.82], [2.843, 8.075, 23.716], [4.598, 5.229, 21.708], [4.593, 3.972, 23.291], [2.698, 7.484, 16.694], [2.632, 0.929, 19.93], [0.922, 10.232, 19.651], [8.093, 7.751, 21.904], [1.21, 8.143, 19.05], [7.763, 3.161, 13.834], [8.091, 5.225, 21.71], [1.101, 5.996, 19.601], [0.774, 8.03, 17.144], [5.659, 7.364, 14.314], [4.595, 7.753, 21.902], [9.84, 1.386, 22.193], [0.33, 6.12, 17.628], [6.703, 6.86, 20.002], [2.527, 1.633, 15.987], [8.197, 5.915, 17.991], [8.092, 10.476, 21.711], [4.515, 0.7, 19.181], [6.342, 5.262, 23.667], [6.178, 1.376, 20.056], [3.859, 9.41, 18.508], [4.011, 2.463, 18.222], [1.091, 10.478, 21.706], [9.911, 4.212, 17.622], [9.845, 8.074, 23.716], [2.464, 5.799, 15.479], [4.596, 9.222, 23.291], [1.09, 2.501, 21.899], [2.204, 2.983, 17.322], [6.961, 9.208, 18.518], [1.278, 7.011, 12.235], [9.516, 9.368, 19.619], [6.344, 6.636, 22.194], [4.593, 2.503, 21.901], [9.842, 6.637, 22.192], [6.343, 0.012, 23.669], [2.844, 0.015, 23.659], [9.674, 6.464, 20.102], [2.84, 2.824, 23.714], [5.195, 9.214, 15.12], [8.199, 6.662, 16.09], [2.949, 6.452, 20.06], [9.843, 2.824, 23.718], [6.194, 3.451, 16.329], [3.394, 10.092, 16.115], [9.561, 7.626, 13.208], [1.123, 4.106, 18.835], [10.206, 1.26, 20.044], [6.456, 7.5, 16.546], [0.02, 3.35, 14.164], [8.573, 3.484, 18.919], [7.236, 4.109, 15.192], [1.151, 4.203, 15.974], [5.006, 3.763, 17.503], [3.517, 4.609, 16.868], [6.945, 5.79, 14.699], [10.418, 1.091, 14.802], [8.178, 0.954, 19.112], [4.615, 7.277, 18.734], [3.07, 3.382, 11.81], [7.599, 8.592, 14.378], [0.307, 0.202, 13.359], [10.138, 0.756, 16.474], [5.668, 4.695, 18.824]]}, "structure_after_r2SCAN": {"cell_angstrom": [10.5, 10.5, 29.0], "elements": "Si Si Si O O O O O Si O O O O O O O O O Si O Si O O O Si O O O O O Si O Si O O Si Si O Si Si Si O O O Si O O O Si O O Si O Si Si O O O O O O O O Si O O O Si Si O Si Si Hf O O Hf Hf O Hf O O O O O O Hf O Hf O Hf Hf O O Hf Hf O O O O Hf O O Hf O O O O Hf Hf Hf O Hf O O O O O Hf O O O O O Hf O Hf Hf O Hf O O O Hf O Hf O O O O O Hf O O O La O O O O La O Al O Al O O O La La O O Al Al O", "tags": "10100011001001011011010010101011010110001111011001101101000110010101100012212221222112122222121212221112112111221111212111212122111122222121112111111111111111111111", "positions_angstrom": [[6.054, 8.173, 11.279], [5.356, 6.507, 5.898], [5.481, 1.714, 9.197], [4.18, 5.397, 5.738], [1.628, 4.806, 5.666], [1.114, 8.47, 7.832], [4.824, 2.808, 10.124], [5.649, 3.958, 12.272], [8.049, 5.33, 6.11], [6.78, 2.412, 8.563], [1.228, 1.603, 12.538], [6.089, 2.103, 6.046], [2.906, 4.525, 7.962], [3.736, 0.903, 12.039], [0.042, 10.028, 6.034], [7.972, 3.177, 11.245], [5.746, 6.959, 12.231], [6.75, 5.894, 5.305], [3.001, 5.564, 9.242], [5.691, 0.436, 10.151], [1.043, 8.726, 6.24], [5.57, 8.041, 9.756], [2.514, 9.02, 5.681], [9.442, 9.755, 8.366], [0.63, 1.119, 9.553], [4.476, 9.098, 7.585], [3.824, 6.7, 14.261], [7.927, 3.803, 6.619], [8.136, 0.705, 16.477], [8.487, 1.21, 6.816], [9.377, 3.633, 10.604], [2.09, 1.614, 10.056], [0.017, 8.71, 8.99], [10.338, 4.414, 11.72], [3.513, 2.834, 6.025], [2.519, 1.872, 11.604], [8.297, 9.073, 12.817], [0.571, 7.324, 5.58], [4.574, 1.642, 6.398], [4.758, 7.742, 8.418], [6.919, 2.926, 12.444], [0.602, 7.194, 14.873], [9.191, 10.343, 12.458], [6.314, 1.407, 12.487], [0.358, 5.767, 6.019], [10.073, 2.221, 10.192], [0.634, 9.97, 9.981], [5.62, 6.753, 7.481], [9.351, 6.058, 8.545], [1.74, 5.477, 10.292], [9.055, 4.772, 9.491], [4.083, 9.208, 6.004], [4.247, 5.26, 10.262], [1.141, 5.488, 11.838], [9.804, 0.37, 7.238], [9.768, 7.36, 9.439], [4.896, 7.964, 5.279], [0.142, 5.61, 7.64], [4.504, 1.344, 8.002], [5.258, 9.378, 12.113], [1.694, 5.072, 13.311], [0.369, 1.413, 7.942], [4.37, 0.25, 5.58], [4.464, 3.948, 11.177], [9.456, 5.36, 5.284], [1.076, 9.333, 13.512], [3.315, 7.041, 8.585], [0.391, 7.874, 13.416], [5.253, 0.444, 11.724], [8.207, 6.273, 7.431], [3.06, 4.377, 6.338], [7.349, 2.369, 7.027], [6.508, 9.995, 16.211], [9.519, 5.666, 23.386], [6.022, 8.473, 23.441], [8.107, 8.272, 18.75], [0.772, 9.624, 23.01], [9.521, 0.416, 23.387], [7.769, 4.374, 23.015], [5.153, 0.774, 16.945], [0.771, 8.155, 21.62], [0.769, 5.63, 21.428], [2.519, 5.667, 23.382], [8.965, 8.542, 16.733], [7.606, 8.632, 11.401], [2.521, 1.791, 21.912], [-0.313, 2.655, 16.828], [7.772, 9.623, 23.015], [6.017, 3.224, 23.442], [6.02, 1.787, 21.917], [0.77, 4.374, 23.01], [7.768, 2.903, 21.628], [0.553, 10.478, 17.129], [2.521, 7.041, 21.912], [7.231, 5.338, 19.36], [4.279, 10.88, 21.429], [8.783, 4.946, 15.533], [2.521, 8.477, 23.437], [4.276, 5.631, 21.43], [4.271, 4.374, 23.012], [2.503, 7.803, 16.505], [2.304, 1.349, 19.586], [0.601, 10.6, 19.389], [7.771, 8.153, 21.626], [0.903, 8.488, 18.83], [7.712, 3.262, 13.79], [7.77, 5.627, 21.432], [0.793, 6.344, 19.37], [0.572, 8.358, 16.926], [5.464, 7.687, 14.121], [4.273, 8.155, 21.624], [9.518, 1.788, 21.915], [0.072, 6.472, 17.417], [6.445, 7.249, 19.697], [2.19, 2.113, 15.734], [7.967, 6.263, 17.656], [7.77, 10.878, 21.432], [4.219, 1.011, 18.972], [6.02, 5.664, 23.389], [5.875, 1.731, 19.802], [3.58, 9.733, 18.298], [3.835, 2.792, 17.984], [0.769, 10.88, 21.428], [9.664, 4.551, 17.37], [9.524, 8.476, 23.438], [2.346, 6.098, 15.329], [4.274, 9.624, 23.013], [0.768, 2.903, 21.621], [2.014, 3.352, 17.232], [6.661, 9.535, 18.203], [0.838, 7.079, 12.067], [9.203, 9.742, 19.324], [6.022, 7.038, 21.916], [4.271, 2.905, 21.622], [9.52, 7.039, 21.914], [6.021, 0.414, 23.391], [2.522, 0.417, 23.38], [9.33, 6.81, 19.821], [2.518, 3.227, 23.436], [4.87, 9.528, 14.914], [8.101, 6.985, 15.739], [2.638, 6.814, 19.784], [9.521, 3.226, 23.439], [6.048, 3.777, 16.119], [3.143, 10.531, 15.902], [9.259, 7.84, 13.363], [0.843, 4.425, 18.631], [9.902, 1.638, 19.744], [6.308, 7.849, 16.185], [0.113, 3.381, 14.21], [8.331, 3.834, 18.662], [7.117, 4.4, 14.973], [1.008, 4.589, 15.903], [4.861, 4.081, 17.296], [3.375, 4.957, 16.736], [6.772, 6.072, 14.488], [10.228, 1.105, 14.603], [7.851, 1.32, 18.843], [4.349, 7.581, 18.476], [3.048, 3.404, 11.788], [7.309, 9.079, 14.115], [0.2, 0.297, 13.159], [9.848, 1.01, 16.271], [5.484, 5.01, 18.628]]}, "run_times": ["melt and quench of 2 cells with the learned potential PET-MAD, 64 runs (164 atoms): 2,289 to 4,539 s each on 4 vCPUs (AMD EPYC, Intel Xeon).", "r²SCAN relaxation, 128 runs (164 atoms): 127 to 995 s each on 16 vCPUs (AMD EPYC, Intel Xeon).", "HSE06 single point, 4 runs (164 atoms): 463 to 758 s each on 16 vCPUs (AMD EPYC)."]}